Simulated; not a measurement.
{"formula": "Pd3Si", "space_group": "Pnma", "property": "dilute substitutional solute", "of": {"solute": "As"}, "method": {"name": "r²SCAN supercell, relaxed in a fixed cell and corrected for its strain", "program": "dft", "known_error": "In pure non-magnetic metals, plain r²SCAN missed 22 measured heats of solution by 0.13 eV on average and up to 0.5, 32 changes of volume by 0.6 Å³ and up to 3.8, with transition metals' the worst, and 18 bindings with a vacancy by 0.07 eV and up to 0.2, and all three heats at saturation were 0.3 to 0.7 eV too high; no compound was checked."}, "notes": ["One atom of As took the place of one of Si or Pd in a supercell of 64 atoms that repeats every 10.6 Å, and the atoms were relaxed in the fixed cell. Each of three unlike sites was calculated.", "An element's sites are numbered in the order in which the structure lists them."], "caution": "The crystal's structure or ground state is in some doubt; see the notes after the results.", "values": {"replaces": "Si", "heat_of_solution_from_its_element_eV": -1.33, "chemical_potential_of_the_replaced_atom_for_that_heat_from_its_element_eV": -2.33, "heat_of_solution_at_saturation_eV": 0.04, "change_of_volume_Å3_per_solute_atom": 4.4}, "structure": {"cell": {"a": 5.829, "b": 7.549, "c": 5.276}, "sites": [["Pd", "4c", 0.0055, 0.25, 0.0973], ["Pd", "8d", 0.1777, 0.0525, 0.6759], ["Si", "4c", 0.393, 0.25, 0.9692]], "relaxed_in": "r²SCAN", "starting_structure": "a calculated one from the Materials Project"}, "ground_state": {"method": "r²SCAN", "program": "dft", "energy_above_hull_meV_per_atom": 0, "magnetic_order": "none"}, "notes_on_the_results": {"notes": ["Its heat of solution on Si is −1.33 eV, counted from black As (space group Cmce, not its usual form), so dissolving it gives off heat. That is for the growth of the host that favours the solute most, with a chemical potential, counted from the element at 0 K, of −2.33 eV for Si, in equilibrium with solid Pd₉Si₂ from the Materials Project. The heat would be 1.34 eV on Pd1 and 1.67 eV on Pd2, in the growth that favours each. So those differences needn't be site preferences. The As prefers the site of Si to that of Pd1 by 3.02 eV where the host is grown poorest in Si, and the site of Si to that of Pd1 by 1.63 eV where it is poorest in Pd. At saturation the heat on Si is 0.04 eV, with chemical potentials, counted from the elements at 0 K, of −0.68 eV for As and −1.64 eV for Si, in equilibrium with solid Pd₃As from the Materials Project. The higher the heat at saturation, the less dissolves.", "With the As on Si, relaxing moves the nearest atoms: 8 Pd by 0.05 Å outwards on average. The As ends 0.03 Å off the site, and as nearest neighbours has 8 Pd at 2.42 to 2.58 Å. By the cell's stress and the host's bulk modulus, each atom of As would swell the crystal by 4.4 Å³, or 30% of a mean atom's volume. This state has no moments, and no run started with one on the solute.", "On Pd1 the As would change the volume by +4.7 Å³, and has 6 Pd at 2.56 to 2.79 Å and 3 Si at 2.58 to 2.98 Å. On Pd2 it would change the volume by +5.6 Å³, and has 7 Pd at 2.58 to 3.08 Å and 3 Si at 2.68 to 2.78 Å.", "No site between the atoms was calculated. Each cell was relaxed again after the As had been pushed 0.3 Å off its place, so that no symmetry could hold it. That gained no more than 0.02 eV. A lower form may still have been missed. Zero-point motion and the entropy of vibrations are left out.", "The remaining notes are on the crystal's structure and ground state.", "Learned potentials relaxed some other structures of this formula and put them higher, and DFT didn't calculate them, so one may still be lower."]}, "run_times": {"this_property": ["Choice of a supercell: 2 s on 16 vCPUs (AMD EPYC).", "r²SCAN single point (16 atoms, 576 k-points): 17 s on 16 vCPUs (AMD EPYC).", "r²SCAN single point, 8 runs: from 11 s (16 atoms, 576 k-points) to 3.4 min (64 atoms, 144 k-points) on 16 vCPUs (AMD EPYC), summing to 16 min.", "r²SCAN relaxation in a fixed cell, 9 runs (64 atoms, 3×3×3 k-mesh): from 62 s (4 steps) to 2.3 min (5 steps) on 16 vCPUs, summing to 15 min.", "Together these used 8.3 vCPU-hours.", "Its runs, timed or not, include those on the perfect crystal, but not any shared ones behind its elements' energies and its competing phases."]}}